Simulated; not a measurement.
{"formula": "Ca5CdO6", "space_group": "C2/m", "property": "elastic stiffness", "method": {"name": "r²SCAN, from the stresses under strains of about 1% with the atoms relaxed, at 0 K", "program": "dft", "known_error": "In our tests of r²SCAN on semiconductors and insulators without moments, the bulk modulus was typically 6% from the measured one (167 crystals), and the shear modulus 4%, mostly too high (57)."}, "notes": ["The constants are the independent ones, in Voigt's notation, with x along a and y in the plane of a and b.", "The first three moduli are a polycrystal's, as Hill's means of Reuss's and Voigt's bounds, and they give the sound speeds and the Debye temperature. The hydrostatic bulk modulus is a single crystal's, in the limit of zero pressure. The minimum conductivity is Cahill's estimate of what vibrations alone would carry in the same solid fully disordered, at high temperature, and isn't the crystal's.", "An elastically stable crystal can still have unstable vibrations.", "The remaining notes are on the crystal's structure and ground state.", "The gap in r²SCAN is typically 20 to 30% too narrow, by our tests."], "values": {"bulk_modulus_GPa": 121, "shear_modulus_GPa": 75.0, "young_modulus_GPa": 186, "poisson_ratio": 0.24, "elastically_stable": true, "elastic_constants_GPa": {"C11": 221, "C12": 70.9, "C13": 70.8, "C22": 222, "C23": 71.1, "C33": 221, "C44": 74.7, "C55": 75.2, "C66": 74.5, "C15": -0.1, "C25": 0.4, "C35": 0.3, "C46": 0.0}, "density_g_per_cm3": 4.16, "hydrostatic_bulk_modulus_GPa": 121, "bulk_modulus_bounds_GPa": [121, 121], "shear_modulus_bounds_GPa": [75.0, 75.0], "universal_anisotropy_index": 0.0, "bulk_over_shear_modulus": 1.62, "young_moduli_along_x_y_z_GPa": [187, 187, 187], "linear_compressibilities_along_x_y_z_per_TPa": [2.76, 2.74, 2.76], "longitudinal_sound_speed_km_per_s": 7.29, "transverse_sound_speed_km_per_s": 4.25, "mean_sound_speed_km_per_s": 4.71, "debye_temperature_K": 587, "minimum_lattice_thermal_conductivity_W_per_m_K": 1.5}, "structure": {"cell": {"a": 5.851, "b": 10.13, "c": 5.848, "beta": 109.49}, "sites": [["Ca", "2a", 0, 0, 0], ["Ca", "4g", 0, 0.3351, 0], ["Ca", "4h", 0, 0.167, 0.5], ["Cd", "2d", 0, 0.5, 0.5], ["O", "4i", 0.2477, 0, 0.7521], ["O", "8j", 0.248, 0.168, 0.248]], "relaxed_in": "r²SCAN", "starting_structure": "a calculated one from the Open Quantum Materials Database"}, "ground_state": {"method": "r²SCAN", "program": "dft", "energy_above_hull_meV_per_atom": 0, "magnetic_order": "none"}, "run_times": {"this_property": ["r²SCAN relaxation in a fixed cell for the elastic constants, 8 runs (12 atoms, 5×5×5 k-mesh): from 7 s to 22 s (both of those: 3 steps) on 16 vCPUs (Intel Xeon), summing to 2.0 min."]}}